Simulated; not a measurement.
{"formula": "CaAg2Ga3", "space_group": "P6/mmm", "property": "Bader charges", "method": {"name": "r²SCAN, with Bader's analysis of the density", "program": "our DFT code", "known_error": "In our tests on over 100 crystals, our DFT code's and VASP's mean charges of an element differed by 0.01 e in the median, and by about 0.3 e at most, in perchlorates, where our DFT code's match a calculation with all the electrons."}, "notes": ["A Bader charge is not an oxidation state: in a salt it's usually smaller, and in an alloy it also counts how the atoms share the space.", "Our own script averages the atoms' charges, and gives any maximum of the density on a bond between two like atoms of a non-metal or metalloid to those atoms.", "Electrons between the atoms, as in an electride, count as an atom's unless the density has a maximum there."], "values": {"mean_charges_e": {"Ca": 1.41, "Ag": -0.48, "Ga": -0.15}, "mean_basin_volumes_Å3": {"Ca": 14.6, "Ag": 20.5, "Ga": 19.7}}, "structure": {"cell": {"a": 5.471, "c": 4.43}, "sites": [["Ca", "1a", 0, 0, 0], ["Ag", "2c", "1/3", "2/3", 0], ["Ga", "3g", 0.5, 0, 0.5]], "relaxed_in": "r²SCAN", "starting_structure": "a calculated one from the Alexandria database"}, "ground_state": {"method": "r²SCAN", "program": "our DFT code", "energy_above_hull_meV_per_atom": 63, "magnetic_order": "none"}, "run_times": {"this_property": ["Our DFT code, r²SCAN single point with Bader charges (6 atoms, 891 k-points): 12 s on 4 vCPUs (AMD EPYC)."]}}